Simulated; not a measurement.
{"material": "amorphous Sb₃₉Ge₉Se₅₂", "family": "infrared chalcogenide glasses", "design": {"base": "Se", "second": "Sb", "second_percent": 39, "third": "Ge", "third_percent": 9, "fourth": null, "fourth_percent": 0}, "nominal_atomic_percent": {"Ge": 9.0, "Sb": 39.0, "Se": 52.0}, "method": "One cell of this glass, which learned potentials quenched from the melt and DFT then relaxed. One cell's values scatter about the glass's. The melts were cooled under a load, which was chosen to bring six trial glasses near their measured densities. So fast a quench leaves more disorder than a real glass has, and the composition may really crystallise or unmix. VASP then calculated the cells in r²SCAN+rVV10 at one k-point, without spin. A cell counts as relaxed if no force is over 0.15 eV/Å. A learned potential proposes how the ions follow a strain or a field, and directions in which it slides are pinned. That can leave one cell's modulus a fifth too high. The moduli are Voigt's averages, an upper bound. Neighbours are counted within 0.4 Å of the sum of their covalent radii but not across four-membered rings, and their means are over the atoms. The mean bond length averages each kind of bond's median. The formation energy is from the elements' crystals and molecules, whose runs had their own cutoff and k-meshes, with no correction. The electrons' responses are plain r²SCAN's. The spectrum is of independent electrons on a finer mesh, with the empty bands raised by HSE06's shift. Tauc's line is fitted where α is 100,000 to 400,000 per cm. The index is at 1550 nm, from that spectrum alone. The index leaves out the defects' absorption, below the Tauc gap or under 0.25 eV in r²SCAN. A nearly gapless cell's index can be a fifth from the others'.", "check_against_measurements": {"summary": "Against measurements on chalcogenide films and glasses, this method's mean error, and its root-mean-square error in a change, were: density 3% low and 4% (32 cases, and 1 with no value); Young's modulus 14% low and 20% (32 cases); index 7% high and 11% (18 cases); dielectric constant κ 4% high and 24% (8 cases, and 2 with no value); Tauc gap 22% low and 29% (27 cases). Over amorphous materials of all sorts, they were 1% high and 2% for 50 bond lengths, and 1% high and 13% for 53 coordination numbers. Between like materials the Tauc gap did no better than predicting no change. There were too few cases to judge dielectric constant κ. No formation energy or thermal conductivity was compared.", "properties": {"density": {"bar": "met", "least_change_taken_as_resolved": "10%"}, "Young's modulus": {"bar": "missed, with an error in a change of 20%, against a bar of 13% and 44% for predicting no change", "least_change_taken_as_resolved": "22%"}, "refractive index": {"bar": "missed, with an error in a change of 11%, against a bar of 3.5% and 22% for predicting no change", "least_change_taken_as_resolved": "13%"}, "mean bond length": {"bar": "missed, with an error in a change of 2.7% among films, against a bar of 2% and 22% for predicting no change", "least_change_taken_as_resolved": "4%"}, "mean coordination number": {"bar": "missed, with an error in a change of 13% (15% among films), against a bar of 10% and 69% for predicting no change", "least_change_taken_as_resolved": "17%"}}, "failed": {"Tauc gap, between like materials": "an error in a change of 29%, against a bar of 9% and 24% for predicting no change"}}, "atoms_in_the_cell": {"Ge": 9, "Sb": 38, "Se": 51}, "density_g_per_cm3": 5.264, "youngs_modulus_gpa": 27.129, "mean_coordination": 2.735, "mean_bond_length_angstrom": 2.627, "formation_energy_ev_per_atom": -0.144, "refractive_index": 3.749, "tauc_gap_ev": 0.793, "bulk_modulus_gpa": 21.863, "shear_modulus_gpa": 10.489, "hse06_gap_between_levels_at_gamma_ev": 0.906, "failures": ["It gave no response to a field. The electrons didn't reach self-consistency."], "structure_from_the_learned_potential": {"cubic_cell_side_angstrom": 14.238, "positions_angstrom": {"Ge": [[1.396, 9.887, 11.84], [9.315, 0.706, 7.826], [11.704, 5.046, 2.398], [5.592, 4.281, 2.889], [10.994, 4.813, 12.81], [0.985, 3.572, 11.684], [14.153, 13.942, 2.468], [8.662, 3.649, 0.916], [4.847, 4.437, 6.1]], "Sb": [[0.548, 3.243, 0.729], [5.89, 14.02, 9.693], [5.872, 3.425, 11.435], [6.115, 0.844, 1.62], [9.97, 8.009, 3.943], [3.187, 11.7, 3.061], [9.532, 10.865, 4.558], [2.117, 2.984, 3.225], [4.657, 8.5, 1.342], [0.558, 13.629, 7.321], [2.709, 6.523, 10.143], [12.052, 8.005, 5.948], [3.227, 0.355, 13.005], [12.865, 5.535, 8.385], [8.436, 8.436, 11.182], [7.925, 4.303, 9.497], [8.544, 13.612, 4.366], [12.387, 1.598, 9.415], [13.663, 7.179, 12.568], [5.923, 10.98, 12.599], [8.331, 10.36, 7.149], [10.401, 9.033, 13.286], [4.415, 2.245, 9.231], [6.507, 6.849, 9.265], [9.767, 12.868, 10.972], [12.991, 11.956, 13.235], [4.478, 10.035, 8.346], [2.12, 10.091, 6.557], [2.632, 6.364, 5.007], [12.148, 11.98, 5.041], [3.472, 12.517, 9.327], [11.628, 2.437, 5.23], [10.916, 7.787, 9.578], [8.425, 12.819, 13.579], [13.734, 9.728, 4.343], [12.112, 8.889, 2.115], [10.403, 0.634, 0.375], [5.726, 8.284, 5.075]], "Se": [[11.107, 9.691, 7.776], [8.932, 5.667, 11.81], [6.539, 12.87, 2.956], [0.648, 0.9, 4.304], [4.507, 6.32, 7.675], [3.566, 0.227, 1.374], [9.364, 2.663, 6.487], [0.55, 0.654, 9.651], [0.092, 8.469, 10.369], [9.704, 5.755, 1.281], [12.35, 2.9, 1.734], [11.593, 10.524, 11.525], [9.076, 1.942, 2.489], [11.858, 14.16, 12.139], [1.24, 7.663, 6.917], [1.693, 5.858, 12.669], [9.426, 2.627, 13.094], [0.342, 11.146, 8.162], [9.906, 11.062, 0.588], [1.783, 4.249, 9.379], [6.798, 8.914, 2.797], [0.231, 0.684, 0.293], [0.766, 11.763, 2.093], [6.412, 4.274, 0.643], [3.125, 13.657, 6.992], [13.267, 3.014, 7.259], [4.041, 10.978, 0.733], [10.294, 5.815, 7.977], [11.45, 13.891, 7.843], [0.714, 4.687, 4.681], [8.895, 1.197, 10.108], [5.031, 5.973, 11.431], [6.251, 2.925, 7.481], [5.527, 2.084, 3.803], [3.561, 5.31, 2.309], [7.926, 7.825, 6.558], [0.546, 9.154, 13.953], [7.627, 13.523, 6.891], [11.85, 13.365, 2.777], [2.933, 9.032, 3.474], [6.742, 8.79, 13.592], [0.789, 12.155, 11.65], [3.661, 9.509, 11.347], [3.204, 2.919, 13.047], [11.107, 4.978, 4.69], [13.379, 6.595, 1.774], [12.619, 4.554, 10.811], [6.708, 5.386, 4.671], [7.425, 10.901, 10.398], [5.728, 10.837, 6.042], [5.82, 0.234, 12.308]]}}, "structure_relaxed_by_dft": {"cubic_cell_side_angstrom": 14.32, "positions_angstrom": {"Ge": [[1.456, 9.961, 11.943], [9.311, 0.633, 7.869], [11.832, 5.111, 2.435], [5.726, 4.334, 2.968], [11.029, 4.859, 12.974], [0.516, 3.732, 11.663], [14.221, 14.02, 2.438], [8.907, 3.762, 0.964], [4.887, 4.366, 6.294]], "Sb": [[0.651, 3.244, 0.641], [5.709, 14.15, 9.783], [5.79, 3.316, 11.623], [6.585, 1.076, 1.695], [10.159, 8.02, 3.976], [3.489, 12.197, 2.755], [9.494, 10.954, 4.294], [2.079, 3.01, 3.272], [4.446, 8.297, 1.5], [0.498, 13.722, 7.264], [2.56, 6.547, 10.295], [12.244, 8.016, 5.99], [3.102, 0.244, 13.233], [12.9, 5.907, 8.252], [8.518, 8.383, 11.494], [7.904, 4.221, 9.763], [8.829, 13.905, 4.429], [12.399, 1.671, 9.15], [13.742, 7.286, 12.842], [6.078, 11.096, 12.661], [8.393, 10.606, 6.993], [10.639, 8.989, 13.415], [4.329, 2.343, 9.307], [6.391, 6.69, 9.62], [9.717, 12.699, 10.853], [13.03, 12.018, 13.291], [4.585, 10.163, 8.399], [2.272, 10.21, 6.534], [2.783, 6.497, 4.803], [12.081, 12.057, 4.941], [3.355, 12.57, 9.342], [11.662, 2.344, 5.248], [11.141, 7.767, 9.556], [8.54, 12.83, 13.543], [13.876, 9.848, 4.501], [12.289, 8.977, 2.237], [10.615, 0.696, 0.004], [5.76, 8.301, 5.268]], "Se": [[11.177, 9.671, 7.728], [8.814, 5.74, 12.127], [6.967, 13.068, 2.832], [0.411, 1.041, 4.269], [4.524, 6.302, 7.878], [3.71, 0.165, 1.497], [9.542, 2.726, 6.768], [0.357, 0.558, 9.656], [0.164, 8.461, 10.543], [9.788, 5.983, 1.593], [12.374, 2.978, 1.637], [11.734, 10.502, 11.583], [9.045, 1.896, 2.574], [11.933, 14.196, 12.138], [1.411, 7.777, 6.845], [1.609, 5.812, 12.822], [9.532, 2.672, 12.937], [0.392, 11.207, 8.071], [9.988, 11.079, 0.503], [1.469, 4.393, 9.428], [6.633, 8.837, 2.868], [0.177, 0.693, 0.27], [0.941, 11.898, 2.211], [6.58, 4.432, 0.759], [3.091, 13.765, 7.02], [13.493, 2.815, 7.061], [4.019, 10.794, 0.664], [10.292, 5.825, 8.096], [11.445, 13.876, 7.836], [0.763, 4.85, 4.61], [8.864, 0.922, 10.184], [4.899, 5.851, 11.69], [6.345, 2.926, 7.707], [5.553, 2.116, 3.839], [3.645, 5.259, 2.306], [7.953, 8.012, 6.639], [0.682, 9.238, 14.088], [7.548, 13.779, 6.772], [11.972, 13.186, 2.534], [2.519, 8.643, 3.231], [6.886, 8.754, 13.508], [0.762, 12.193, 11.675], [3.696, 9.609, 11.372], [3.141, 2.782, 13.458], [11.323, 4.928, 4.755], [13.545, 6.68, 1.825], [12.565, 4.788, 10.927], [6.72, 5.439, 4.85], [7.391, 11.124, 10.379], [5.809, 10.979, 6.075], [5.683, 0.051, 12.4]]}}, "run_times": ["melt and quench on a learned NEP in LAMMPS, and an anneal on PET-MAD-S 1.6, 6 runs (98 to 102 atoms): 988 to 1,044 s each on 4 vCPUs (AMD EPYC).", "r²SCAN+rVV10 relaxation in VASP, 6 runs (98 to 102 atoms): 474 to 1,891 s each on 16 vCPUs (AMD EPYC, Intel Xeon).", "r²SCAN response to a field in VASP, with no result: 7,667 s on 16 vCPUs (AMD EPYC).", "r²SCAN+rVV10 elastic constants in VASP, 6 runs (98 to 102 atoms): 730 to 1,731 s each on 16 vCPUs (AMD EPYC).", "HSE06 levels in VASP, 4 runs (98 to 102 atoms): 159 to 324 s each on 16 vCPUs (AMD EPYC, Intel Xeon).", "r²SCAN optical spectrum in VASP, 4 runs (98 to 102 atoms): 575 to 802 s each on 16 vCPUs (AMD EPYC, Intel Xeon).", "r²SCAN response to a field in VASP, 3 runs (98 to 102 atoms): 1,216 to 3,899 s each on 16 vCPUs (AMD EPYC, Intel Xeon).", "r²SCAN+rVV10 force constants in VASP, 3 runs (98 to 102 atoms): 572 to 1,058 s each on 16 vCPUs (AMD EPYC)."]}